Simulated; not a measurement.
{"formula": "ThO2", "space_group": "Fm-3m", "property": "an insulator's quasiparticle gap, as photoemission measures it", "method": {"name": "G₀W₀, starting from the crystal as relaxed in r²SCAN", "program": "dft", "settings": {"start": "r²SCAN"}, "as_run": ["G₀W₀ from r²SCAN, by the DFT code, on the structure that r²SCAN relaxed in the DFT code, with the screening's full dependence on frequency and without spin–orbit coupling or phonons. G₀W₀'s gap includes the effect of the self-energy's off-diagonal terms."], "by_quantity": ["band gap, least direct gap: G₀W₀ from r²SCAN"], "in_general": "One step of many-body perturbation theory corrects a starting functional's band edges for screened exchange and correlation. Excitons, phonons and spin–orbit coupling, which usually lower absorption edges, are left out. Started from r²SCAN it averaged 0.1 eV above 24 simple solids' measured gaps, and started from HSE06 0.3, scattering by 0.2. Those tests extrapolated the basis, where this calculation takes the DFT code's correction for it, and their errors needn't hold where compact d or f levels form a band edge. None of these tests had the self-energy's off-diagonal terms. The DFT code calculates the quasiparticle levels. Our own scripts extrapolate them in k-points, apply the DFT code's correction for the incomplete basis and the effect of its off-diagonal terms, interpolate the corrections onto the crystal's denser bands, and for heavy atoms may estimate spin–orbit coupling from its effect in r²SCAN."}, "caution": "Some of these results are doubtful; see the notes after them.", "values": {"band_gap_by_G₀W₀_from_r²SCAN_in_eV": 6.53, "least_direct_gap_by_G₀W₀_from_r²SCAN_in_eV": 6.62, "excess_of_the_least_direct_gap_over_the_band_gap_by_G₀W₀_from_r²SCAN_in_eV": 0.09}, "structure": {"cell": {"a": 5.602}, "sites": [["Th", "4a", 0, 0, 0], ["O", "8c", 0.25, 0.25, 0.25]], "relaxed_in": "r²SCAN", "starting_structure": "a measured one from the Crystallography Open Database"}, "notes_on_the_results": {"notes": ["G₀W₀ from r²SCAN, by the DFT code, on the structure that r²SCAN relaxed in the DFT code, with the screening's full dependence on frequency and without spin–orbit coupling or phonons. G₀W₀'s gap includes the effect of the self-energy's off-diagonal terms.", "Band gap by G₀W₀: 6.53 eV, indirect, from a point near k = (0.52, 0.52, 0) to a point near k = (0.66, 0.66, 0). At their nearest, the two edges' k-points lie 0.22 Å⁻¹ apart. The least direct gap is 6.62 eV, at a point near k = (0.6, 0.6, 0). Here k is in the reciprocal axes of the conventional cell.", "In r²SCAN, G₀W₀'s two edge states lie 4.91 eV apart. With bare exact exchange in place of r²SCAN's exchange and correlation they would lie 15.9 eV apart, so screening and the bands' mixing together take back 9.4 eV. The quasiparticles' weights Z are 0.78 at the top and 0.82 at the bottom.", "Convergence: 125 k-points, with the screening and the empty bands cut off at 100 eV, give an unconverged 6.58 eV between the two states that form the edges once the basis is corrected, but before the bands mix. Extrapolating the mesh, from 64 and 125 points, changes that by −0.01 eV. The DFT code's own correction for the incomplete basis, taken from two further runs on that finer mesh, one without it and one with it and with the program's own choice of bands and screening cutoff, changes it by +0.11 eV. The self-energy's off-diagonal terms, which let the bands mix, are from one more run on that mesh, with more bands, and change the gap by −0.15 eV. An edge lies between the mesh's points, where the correction is interpolated. The numerical error is about ±0.34 eV, mostly from the basis. That error's share from the basis isn't measured for this crystal, but is taken as 40% of the correction, and at least 0.25 eV. That of the mixing is taken as 2% of the gap.", "r²SCAN can mix the empty f levels of Th with the d levels, which the off-diagonal terms can undo. The weights Z, the gaps between the same states and any remark on the bands' order are for the states before they mix. The compact f levels of Th converge very slowly with the basis in GW, so where they form a band edge, the gap rests on the DFT code's correction for that basis, and may be off by a few tenths of an eV. Spin–orbit coupling changes r²SCAN's gap by under 0.02 eV.", "The self-energy's off-diagonal terms, which G₀W₀ usually leaves out, are included here. They change its band gap by −0.15 eV, and that figure may be off by an amount that isn't measured for this crystal. But for Th their effect is less sure, and may be overstated."], "on_the_method": {"caveats": ["r²SCAN can mix the empty f levels of Th with the d levels, which the off-diagonal terms can undo. The weights Z, the gaps between the same states and any remark on the bands' order are for the states before they mix. The compact f levels of Th converge very slowly with the basis in GW, so where they form a band edge, the gap rests on the DFT code's correction for that basis, and may be off by a few tenths of an eV.", "The self-energy's off-diagonal terms, which G₀W₀ usually leaves out, are included here. They change its band gap by −0.15 eV, and that figure may be off by an amount that isn't measured for this crystal. But for Th their effect is less sure, and may be overstated.", "An edge lies between the mesh's points, where the correction is interpolated. The numerical error is about ±0.34 eV, mostly from the basis. That error's share from the basis isn't measured for this crystal, but is taken as 40% of the correction, and at least 0.25 eV. That of the mixing is taken as 2% of the gap."], "uncertainty_of_the_calculation": {"band gap": "0.34 eV"}}}, "run_times": {"this_calculation": ["G₀W₀@r²SCAN quasiparticle energies with their ground state, 2 runs (3 atoms, 112 bands, 100 eV screening cutoff): 6 s (4×4×4 k-mesh) and 8 s (5×5×5 k-mesh) on 4 vCPUs (Intel Xeon).", "G₀W₀@r²SCAN quasiparticle energies without the basis correction, with their ground state (3 atoms, 5×5×5 k-mesh, 112 bands, 100 eV screening cutoff): 13 s on 4 vCPUs (Intel Xeon).", "G₀W₀@r²SCAN quasiparticle energies with the basis correction, with their ground state (3 atoms, 5×5×5 k-mesh, 98 bands, 101 eV screening cutoff): 42 s on 4 vCPUs (Intel Xeon).", "G₀W₀@r²SCAN quasiparticle energies with the basis correction and off-diagonal terms, with their ground state (3 atoms, 5×5×5 k-mesh, 120 bands, 101 eV screening cutoff): 73 s on 4 vCPUs (Intel Xeon).", "r²SCAN single point with band energies, 2 runs (3 atoms, 6×6×6 k-mesh): 4 s (bands at 12 k-points) and 4 s (bands at 5 k-points) on 4 vCPUs (Intel Xeon).", "r²SCAN+SOC single point with band energies (3 atoms, 6×6×6 k-mesh, with a search for the band edges over many further k-points): 4 s on 4 vCPUs (AMD EPYC).", "Together these used 10 vCPU-minutes."]}}